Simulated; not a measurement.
{"formula": "SrHf2F11", "space_group": "Ibam", "property": "lattice thermal conductivity", "of": {"temperature_K": 300}, "method": {"name": "harmonic phonons by finite displacements in r²SCAN", "program": "Our DFT code for the forces and phonopy 4.13 for the interpolation, with our own scripts for the force constants and sums", "known_error": "In our tests of r²SCAN, 11 of 136 crystals with a measured structure had an imaginary mode, and in 7 crystals whose lowest mode was at 20i to 73i cm⁻¹, VASP's lay within 9 cm⁻¹ of it."}, "notes": ["The electrons are smeared by 0.15 eV, which weakens any anomaly that comes from the Fermi surface.", "The k-points can move a metal's low modes far: in our tests a denser mesh raised one by half in one metal, and made a large imaginary one real in another.", "The spectrum is that of this magnetic state, and weak moments that the real metal lacks could hide an instability.", "Wavevectors q are in the reciprocal axes of the conventional cell.", "The values leave out spin–orbit coupling.", "The remaining notes are on the crystal's structure and ground state.", "r²SCAN can give a metal moments that are too large, or that the real one lacks, and can choose the wrong order."], "caution": "Some of these results are doubtful; see the notes after them.", "structure": {"cell": {"a": 7.792, "b": 10.262, "c": 11.291}, "sites": [["Sr", "4a", 0, 0, 0.25], ["Hf", "8j", 0.1317, 0.3214, 0], ["F", "4d", 0.5, 0, 0], ["F", "8j", 0.1312, 0.718, 0], ["F", "16k", 0.1021, 0.1887, 0.1304], ["F", "16k", 0.2421, 0.0805, 0.374]], "relaxed_in": "r²SCAN", "starting_structure": "a calculated one from the Alexandria database"}, "values": {"conductivity_W_per_m_K": null}, "ground_state": {"method": "r²SCAN", "program": "our DFT code", "energy_above_hull_meV_per_atom": 94, "magnetic_order": "ferromagnetic", "kind_of_order_is_decided_in_this_method": false}, "notes_on_the_results": {"notes": ["No conductivity was calculated, since the Boltzmann equation needs every phonon to be real.", "There are imaginary modes at 5 of the 5 wavevectors that were calculated. The lowest calculated mode is 63i cm⁻¹ at the zone-boundary point q = (0, 0, 1). It has 89% of its kinetic energy on F. F moves furthest. So in r²SCAN the crystal would distort at 0 K, but that functional can invent such a mode in a magnetic metal. In our test it gave a stable ferromagnet (hcp Co) a mode of about 250i cm⁻¹ in two codes, where PBEsol has a real one at 266 cm⁻¹.", "The remaining notes are on the crystal's structure and ground state.", "The magnetic order is undecided, since a rougher run with opposed spins, which are slight within the atomic spheres, ended near or below parallel spins and wasn't followed up.", "The ground state's Fermi level lies about 0.1 eV below a gap of about 7.5 eV, with 2 holes between them for every 28 atoms. The crystal's carriers and moments are those of holes in its anions' p bands. A functional without exact exchange spreads such holes too far, and so can a hybrid on the same symmetric structure. A real crystal would probably trap them, on single anions or in bonds between two, and not be a magnetic metal."]}, "run_times": {"this_property": ["Our DFT code, r²SCAN single point, 216 runs (spin-polarised): from 45 s (28 atoms, 256 k-points) to 19 min (56 atoms, 128 k-points) on 16 vCPUs (Intel Xeon), summing to 20 h.", "phonopy, phonon spectrum and thermal properties from given force constants (28 atoms): 2 s on 4 vCPUs (AMD EPYC).", "phonopy, phonon density of states from given force constants (28 atoms): 2 s on 4 vCPUs (AMD EPYC).", "Together these used 320 vCPU-hours."]}}